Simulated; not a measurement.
{"formula": "C3H6N4O5", "space_group": "P2_1/c", "property": "effective masses", "method": {"name": "r²SCAN+rVV10 without spin–orbit coupling or phonons, as the bare bands' conductivity masses, averaged over each edge's carriers at 300 K", "program": "The DFT code and BoltzTraP2 26.3.1"}, "notes": ["A carrier's mass is the harmonic mean over directions.", "The distance to the next band is the least at one k-point, among the states within 0.1 eV of the edge.", "A density-of-states mass gives the effective density of states at 300 K, and can lie under the conductivity mass where a band isn't parabolic.", "Coordinates of k are in the reciprocal axes of the conventional cell.", "The remaining notes are on the crystal's structure and ground state.", "In a crystal of molecules, the gap in r²SCAN+rVV10 was typically 35 to 45% narrower than by G₀W₀ in our tests."], "caution": "Some of these results are doubtful; see the notes after them.", "structure": {"cell": {"a": 5.736, "b": 16.766, "c": 7.199, "beta": 114.67}, "sites": [["C", "4e", 0.0724, 0.0642, 0.3298], ["C", "4e", 0.272, 0.195, 0.3871], ["C", "4e", 0.3429, 0.0998, 0.6638], ["H", "4e", 0.013, 0.0144, 0.2246], ["H", "4e", 0.0911, 0.5901, 0.1507], ["H", "4e", 0.1075, 0.2226, 0.4], ["H", "4e", 0.1795, 0.1232, 0.6879], ["H", "4e", 0.3696, 0.2374, 0.331], ["H", "4e", 0.4893, 0.0771, 0.805], ["O", "4e", 0.1558, 0.631, 0.7078], ["O", "4e", 0.22, 0.7159, 0.9525], ["O", "4e", 0.2627, 0.0371, 0.5188], ["O", "4e", 0.2854, 0.0366, 0.0736], ["O", "4e", 0.4642, 0.1533, 0.1225], ["N", "4e", 0.1747, 0.1277, 0.2479], ["N", "4e", 0.2954, 0.6703, 0.8559], ["N", "4e", 0.3206, 0.1038, 0.1445], ["N", "4e", 0.4436, 0.1667, 0.5901]], "relaxed_in": "r²SCAN+rVV10", "starting_structure": "a measured one from the Crystallography Open Database"}, "values": {"electron_mass_mₑ": 8.9, "electron_masses_by_direction_mₑ": {"at 3° from a": 5.7, "along b": 8.1, "at 3° from the normal to the ab plane": 27}, "electron_density_of_states_mass_mₑ": 8.9, "effective_density_of_conduction_states_at_300_K_per_cm3": 6.7e+20, "conduction_bottom_at": "Γ", "distance_to_the_next_conduction_band_eV": 0.0, "hole_mass_mₑ": 18, "hole_masses_by_direction_mₑ": {"at 15° from c": 11, "along b": 25, "at 15° from the normal to the bc plane": 28}, "hole_density_of_states_mass_mₑ": 16, "effective_density_of_valence_states_at_300_K_per_cm3": 1.6e+21, "valence_top_at": "near k = (0.57, 0, −0.24)", "distance_to_the_next_valence_band_eV": 0.0}, "ground_state": {"method": "r²SCAN+rVV10", "program": "dft", "energy_above_hull_meV_per_atom": 612, "magnetic_order": "none"}, "notes_on_the_results": {"notes": ["HSE06 puts the valence top near k = (0.18, 0, 0.11), so the holes' masses may differ from these."], "on_the_method": {"known_error": "We have no test on crystals of molecules or on bands as narrow as its electrons' and holes', whose masses depend strongly on the functional, and whose real carriers often hop as small polarons."}}, "run_times": {"this_property": ["r²SCAN+rVV10 single point with band energies, 6 runs (72 atoms, 16 k-points): from 12 s (bands at 2 k-points) to 4.0 min (bands at 320 k-points) on 16 vCPUs (Intel Xeon), summing to 12 min.", "BoltzTraP2, band interpolation and Boltzmann transport (72 atoms, 20 bands, 435 irreducible k-points): 6 s on 4 vCPUs (Intel Xeon).", "Together these used 3.1 vCPU-hours."]}}